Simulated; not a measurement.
{"formula": "La3Ni2Au4", "space_group": "C2/m", "property": "orbital make-up of the electronic states", "method": {"name": "r²SCAN, with Löwdin's projections of the states", "program": "our DFT code", "known_error": "In our tests on 61 crystals, our DFT code and VASP agreed within 0.05 eV on a centre and 1 point on a share nine times in ten, but another choice of orbitals often changes a share by 10 to 60% of itself, and typically moves a centre by 0.1 eV, or by 0.3 for an early metal's d and 0.7 for a metal's p."}, "notes": ["Our DFT code projects the states on free atoms' orbitals, made orthogonal by Löwdin's method, and our own script averages over energy, so counts and shares are approximate.", "A shell's centre is the mean energy of the middle 80% of its filled states, over all its element's atoms, and its marks are the means around their 10% and 90% points. Its count includes its share of the bonds, so a formally empty shell has one too.", "Energies are from the Fermi level, and states are counted down to −12 eV, or −17 for La 5d. A shell may have gaps between its marks, so its centre is a mean and needn't be a level. Weight in a distant band can pull a mark far out, and the centre too.", "Densities of states are of both spins, and are converged to about 5%, except beside narrow peaks and in dips. Those at the Fermi level are averaged over about 0.1 eV, so beside a steep edge they take in its tail.", "The rest of the states lies in shells that aren't named, such as most elements' outer s, or in no orbital, as between the atoms. Most metals' empty p shells aren't projected on, so their neighbours' counts and shares take in part of that weight.", "The d shell of La is wide enough to take in part of the neighbours' states, so its weight in the filled states and at the Fermi level can be too high.", "The f shell of La is empty in the free atom, so its count is mixed in from other states, and its weight in the filled states and at the Fermi level depends much on the projection.", "These states are calculated without spin–orbit coupling, which would split Au 5d."], "structure": {"cell": {"a": 11.383, "b": 4.301, "c": 9.064, "beta": 111.94}, "sites": [["La", "2a", 0, 0, 0], ["La", "4i", 0.3237, 0, 0.348], ["Ni", "4i", 0.3887, 0, 0.7251], ["Au", "4i", 0.0448, 0, 0.3728], ["Au", "4i", 0.2824, 0, 0.925]], "relaxed_in": "r²SCAN", "starting_structure": "a calculated one from the Alexandria database"}, "values": {"filled_shells": {"La 5d": {"electrons_per_atom": 2.2, "centre_eV": -2.7, "lower_mark_eV": -5.7, "upper_mark_eV": -0.3}, "La 4f": {"electrons_per_atom": 0.2, "centre_eV": -2.23, "lower_mark_eV": -5.3, "upper_mark_eV": -0.2}, "Ni 3d": {"electrons_per_atom": 8.9, "centre_eV": -1.3, "lower_mark_eV": -2.5, "upper_mark_eV": -0.7}, "Au 5d": {"electrons_per_atom": 9.6, "centre_eV": -4.95, "lower_mark_eV": -5.9, "upper_mark_eV": -3.7}}, "states_at_the_fermi_level_per_eV_per_atom": 0.72, "mean_states_per_eV_per_atom_in_ranges_from_the_fermi_level": {"−1.5 to 0 eV": 1.4, "−0.3 to 0 eV": 0.63, "0 to 0.3 eV": 0.71, "0 to 1.5 eV": 0.87}, "shares_at_the_fermi_level_percent": {"La 5d": 47, "Ni 3d": 17, "La 4f": 5, "Au 5d": 4, "the rest": 28}, "states_at_the_fermi_level_per_eV_per_atom_of_its_element": {"La 5d": 1.01, "La 4f": 0.1, "Ni 3d": 0.55, "Au 5d": 0.069}}, "ground_state": {"method": "r²SCAN", "program": "our DFT code", "energy_above_hull_meV_per_atom": 60, "magnetic_order": "none"}, "notes_on_the_results": {"notes": ["Within 1.5 eV of the Fermi level the density of states, per eV and atom and averaged over about 0.1 eV, is highest (3.47) at −1.25 eV. It stays above half of that from −1.58 to −1.07 eV, which reaches beyond those 1.5 eV. Within 1.5 eV of the Fermi level it is lowest (0.54) at −0.35 eV."]}, "run_times": {"this_property": ["Our DFT code, r²SCAN single point with density of states (9 atoms, 9×9×9 k-mesh, 17×17×17 k-mesh for the density of states): 2.3 min on 16 vCPUs (AMD EPYC)."]}}